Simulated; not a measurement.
{"formula": "B4C", "space_group": "R-3m", "property": "a first look at the mean thermal expansion and, from orthorhombic up, each axis's", "method": {"name": "quasi-harmonic phonons in a learned potential, starting from the crystal as relaxed in r²SCAN", "program": "the learned potential PET-OMat", "settings": {"potential": "PET-OMat"}, "run_in": "PET-OMat", "by_quantity": ["bulk modulus: PET-OMat, Reuss's bound at 300 K, on a structure that the potential relaxed and DFT didn't", "Grüneisen parameter: PET-OMat, quasi-harmonic to first order, on a structure that the potential relaxed and DFT didn't, at 300 K", "heat capacity: PET-OMat, quasi-harmonic to first order, at constant pressure, on a structure that the potential relaxed and DFT didn't, at 300 K", "linear thermal expansion: PET-OMat, quasi-harmonic to first order, on a structure that the potential relaxed and DFT didn't, at 300 K; a mean over directions", "mean linear thermal expansion: PET-OMat, quasi-harmonic to first order, on a structure that the potential relaxed and DFT didn't; a mean over directions"], "in_general": "The potential, not DFT, relaxes the crystal, whose phonons are calculated with it pulled and pushed. Grüneisen's relation gives the expansion, at the volume of 0 K. A potential's phonons can change erratically with strain. Which axis expands most is often wrong. The potential gives the forces and stresses. Our own scripts relax the crystal and take its compliance and force constants by finite differences, phonopy interpolates those, and the scripts sum over the modes.", "caveats": ["This first-order formula was chosen here over the full quasi-harmonic one because it matched measured expansions better, and this crystal may have been among those compared.", "This is the ideal B₁₂(CCC) structure that was first published. Real boron carbide has mostly B₁₁C icosahedra and C–B–C chains, and a model of that is calculated apart."]}, "caution": "Some of these results are doubtful; see the notes after them.", "values": {"mean_linear_thermal_expansion_at_300_K_by_a_learned_potential_in_10⁻⁶/K": 2.7, "mean_linear_thermal_expansion_from_300_to_1000_K_by_a_learned_potential_in_10⁻⁶/K": 5.5, "mean_Grüneisen_parameter_at_300_K_by_a_learned_potential": 0.73, "thermal_pressure_coefficient_at_300_K_by_a_learned_potential_in_MPa/K": 1.76, "Reuss_bulk_modulus_at_300_K_by_a_learned_potential_in_GPa": "216.9 (and 221.4 at 0 K without vibrations)", "heat_capacity_at_constant_pressure_at_300_K_by_a_learned_potential_in_J/(K·mol_of_atoms)": 10.9, "thermal_expansion_along_a_at_300_K_by_a_learned_potential_in_10⁻⁶/K": 3.0, "thermal_expansion_along_b_at_300_K_by_a_learned_potential_in_10⁻⁶/K": 3.0, "thermal_expansion_along_c_at_300_K_by_a_learned_potential_in_10⁻⁶/K": 2.1}, "structure": {"cell": {"a": 5.632, "c": 12.076}, "sites": [["B", "18h", 0.1079, 0.8921, 0.3861], ["B", "18h", 0.166, 0.834, 0.1404], ["C", "3a", 0, 0, 0], ["C", "6c", 0, 0, 0.1098]], "relaxed_in": "r²SCAN", "starting_structure": "a calculated one from the Materials Project"}, "notes_on_the_results": {"notes": ["Thermal expansion, quasi-harmonic to first order, in the learned potential PET-OMat, which learned PBE. The potential itself relaxed the crystal, to 7.43 Å³ per atom, and every value here is for that structure, which DFT didn't relax. The phonons are on a dense mesh, with the crystal pulled and pushed a little. The axes are those of its cell in R-3m, with a = 5.64 and c = 12.13 Å. The values along them are very unsure: the length of our pulls alone can part two equivalent directions by 10 × 10⁻⁶/K, as it did when hcp Zr was treated as orthorhombic. It leaves out electrons, spins, defects, melting and other changes of phase, and any anharmonicity beyond the modes' shift with strain.", "At 300 K the mean linear coefficient is 2.7 × 10⁻⁶/K: 3.0 across c and 2.1 along c. The mean coefficient is 0.1 at 100 K, 1.1 at 200 K, 4.0 at 400 K, 4.9 at 500 K, 6.0 at 700 K, 6.7 at 1000 K and 7.0 at 1300 K, and averages 5.5 from 300 to 1000 K. The modes and the stiffness are kept as at 0 K, so a real crystal's coefficient usually rises further when hot.", "At 300 K the coefficient is the mean Grüneisen parameter, 0.73, times the heat capacity, 2.40 J/(K cm³), over three times the bulk modulus, 217.2 GPa by Reuss's bound, all at the volume that zero-point motion gives at 0 K. The first two multiply to the thermal pressure coefficient, by which the pressure rises at fixed volume: 1.76 MPa/K.", "The lowest third of the modes, at 449 cm⁻¹ on average and with 70% of their kinetic energy on B, have a Grüneisen parameter of 0.41, and add 0.8 × 10⁻⁶/K to the mean coefficient. For the middle third (715 cm⁻¹, 88% on B) those are 1.00 and 1.2, and for the highest (993 cm⁻¹, 82% on B) 1.23 and 0.7.", "If the cell were held, the thermal pressure would grow by 1.90 across c and 1.48 along c, in MPa/K. The compliances that turn that into strain, at the volume of 0 K, are S₁₁ + S₁₂ = 1.77, S₁₃ = −0.25 and S₃₃ = 2.06 per TPa.", "Zero-point motion changes the static crystal's volume by +1.30%, and warming to 300 K by a further +0.07%. That takes the bulk modulus from the static crystal's 221.4 GPa to 216.9. The heat capacity at 300 K is 10.9 J/(K·mol of atoms) at constant volume, and 10.9 at constant pressure."], "on_the_method": {"caveats": ["The phonons are on a dense mesh, with the crystal pulled and pushed a little. The axes are those of its cell in R-3m, with a = 5.64 and c = 12.13 Å. The values along them are very unsure: the length of our pulls alone can part two equivalent directions by 10 × 10⁻⁶/K, as it did when hcp Zr was treated as orthorhombic. It leaves out electrons, spins, defects, melting and other changes of phase, and any anharmonicity beyond the modes' shift with strain."]}}, "run_times": {"this_calculation": ["The learned potential PET-OMat, relaxation (15 atoms): 11 s on 4 vCPUs (AMD EPYC).", "The learned potential PET-OMat, relaxation, and quasi-harmonic phonons in supercells (15-atom unit cell): 1.9 min on 4 vCPUs (AMD EPYC).", "Together these used 8.3 vCPU-minutes."]}}